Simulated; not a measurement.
{"formula": "Ti3Nb3Ge2Si", "space_group": "P-62m", "property": "electric field gradients and quadrupole couplings", "method": {"name": "r²SCAN", "program": "dft", "known_error": "In our tests on 74 crystals, 83 quadrupole couplings of various elements lay typically 10% from the measured ones, and within 25% four times in five, though small ones can be far off."}, "notes": ["The gradients are for atoms at rest. Vzz is the tensor's principal value of largest size. A coupling is the size of eQVzz/h, for the isotope's tabulated quadrupole moment Q (Stone, IAEA, INDC(NDS)-0833, 2021)."], "caution": "Some of these results are doubtful; see the notes after them.", "structure": {"cell": {"a": 6.837, "c": 3.609}, "sites": [["Ti", "3f", 0.2494, 0, 0], ["Nb", "3g", 0.5891, 0, 0.5], ["Ge", "2c", "1/3", "2/3", 0], ["Si", "1b", 0, 0, 0.5]], "relaxed_in": "r²SCAN", "starting_structure": "a calculated one from the Open Quantum Materials Database"}, "values": {"sites": {"Ti": {"Vzz_1e21_V_per_m2": -1.38, "asymmetry": 0.3, "isotope": "49Ti", "quadrupole_coupling_size_MHz": 8.27, "highest_NQR_line_MHz": 1.76}, "Nb": {"Vzz_1e21_V_per_m2": -4.34, "asymmetry": 0.7, "Vzz_axis": "at right angles to c (towards a neighbouring Si)", "isotope": "93Nb", "quadrupole_coupling_size_MHz": 33.5, "highest_NQR_line_MHz": 5.37}, "Ge": {"Vzz_1e21_V_per_m2": 3.81, "asymmetry": 0.0, "isotope": "73Ge", "quadrupole_coupling_size_MHz": 18.1, "highest_NQR_line_MHz": 3.01}, "Si": {"Vzz_1e21_V_per_m2": -2.61, "asymmetry": 0.0}}}, "ground_state": {"method": "r²SCAN", "program": "dft", "energy_above_hull_meV_per_atom": 6, "magnetic_order": "none"}, "notes_on_the_results": {"notes": ["By Löwdin's projections, Nb's d orbitals hold 4.45 electrons, and dxy + dx²−y² − (dxz + dyz)/2 − dz² is −0.16, with z along the axis of Vzz. These counts move charge from anions to cations, so they compare only between sites with like neighbours, and to about 0.03 electron. A positive imbalance makes Vzz more positive, but uneven p orbitals, which aren't counted, often outweigh it.", "At Ti, Ge and Si, a coarser mesh of k-points may change the gradient by up to a quarter, or by 0.04 × 10²¹ V/m² where it is small."]}, "run_times": {"this_property": ["r²SCAN single point with electric field gradients (9 atoms, 3,312 k-points): 21 s on 16 vCPUs (AMD EPYC).", "r²SCAN single point with electric field gradients (9 atoms, 1,800 k-points): 32 s on 4 vCPUs (AMD EPYC).", "r²SCAN single point (9 atoms, 896 k-points): 27 s on 4 vCPUs (AMD EPYC).", "Together these used 9.5 vCPU-minutes."]}}